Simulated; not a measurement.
{"formula": "HfZrBi", "space_group": "I4mm", "property": "Bader charges", "method": {"name": "r²SCAN, with Bader's analysis of the density", "program": "our DFT code", "known_error": "In our tests on over 100 crystals, our DFT code's and VASP's mean charges of an element differed by 0.01 e in the median, and by about 0.3 e at most, in perchlorates, where our DFT code's match a calculation with all the electrons."}, "notes": ["A Bader charge is not an oxidation state: in a salt it's usually smaller, and in an alloy it also counts how the atoms share the space.", "Our own script averages the atoms' charges, and gives any maximum of the density on a bond between two like atoms of a non-metal or metalloid to those atoms.", "Electrons between the atoms, as in an electride, count as an atom's unless the density has a maximum there.", "The values leave out spin–orbit coupling."], "caution": "The crystal's structure or ground state is in some doubt; see the notes after the results.", "values": {"mean_charges_e": {"Hf": 0.43, "Zr": 0.74, "Bi": -1.17}, "mean_basin_volumes_Å3": {"Hf": 21.3, "Zr": 19.0, "Bi": 29.3}}, "structure": {"cell": {"a": 3.784, "c": 9.727}, "sites": [["Hf", "2a", 0, 0, 0], ["Zr", "2a", 0, 0, 0.3274], ["Bi", "2a", 0, 0, 0.6633]], "relaxed_in": "r²SCAN", "starting_structure": "a calculated one from the Alexandria database"}, "ground_state": {"method": "r²SCAN", "program": "our DFT code", "energy_above_hull_meV_per_atom": 61, "magnetic_order": "antiferromagnetic", "kind_of_order_is_decided_in_this_method": false}, "notes_on_the_results": {"notes": ["The remaining notes are on the crystal's structure and ground state.", "The magnetic order is undecided, since the lowest states are too close to rank with confidence. DFT often gives a metal weak moments that the real one lacks, so this one's may not be real."]}, "run_times": {"this_property": ["Our DFT code, r²SCAN single point with Bader charges (6 atoms, 1,600 k-points, spin-polarised): 62 s on 16 vCPUs (AMD EPYC)."]}}